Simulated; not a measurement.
{"formula": "Cr5NiRh6", "space_group": "Immm", "property": "relaxed structure and formation energy", "method": {"name": "r²SCAN", "program": "dft", "known_error": "On magnetic metals in our tests, it missed measured formation enthalpies by 0.08 eV per atom and volumes by 2% on average. Its competing phases and elements may have used any of our builds. Put on one zero, their energies agreed within 0.13 meV per atom in nine of ten, but about one magnetic run in fifty ended in another state."}, "notes": ["A learned potential took the relaxation's first steps, and DFT finished it. No distortion of lower symmetry was looked for, except any that an order of spins or orbitals brings, so the crystal may be unstable against one.", "In our tests the cohesive energies of 22 transition metals missed by 0.4 eV per atom on average, and a compound carries its elements' errors in proportion.", "The states at the Fermi level are averaged over about 0.1 eV.", "A label such as Cr1 counts that element's sites, in the structure's order.", "The formation energy is relative to antiferromagnetic bcc Cr, ferromagnetic fcc Ni and fcc Rh.", "Our list of phases has no other structure of this formula, so none was compared.", "r²SCAN puts the magnetic metals Cr, Fe and Co too low in energy beside many of their compounds, so one that has been made can seem unstable, most of all where that element is among its competing phases. In our tests, the formation energies of CoSb, Co₂P, Zr₂Co, HfCo₂, FeGe, FeSi and Cr₃Si lay about 0.1 to 0.2 eV per atom above measured ones, but those of Pt's alloys with Cr or Fe (CrPt₃, FePt, FePt₃ and Fe₃Pt) lay about as far below.", "r²SCAN can give a metal moments that are too large, or that the real one lacks, and can choose the wrong order.", "r²SCAN's large moments on Cr made several metals' volumes over 5% too large in our tests."], "structure": {"cell": {"a": 3.82, "b": 7.3, "c": 11.444}, "sites": [["Cr", "2a", 0, 0, 0], ["Cr", "4i", 0, 0, 0.3332], ["Cr", "4j", 0.5, 0, 0.1628], ["Ni", "2d", 0.5, 0, 0.5], ["Rh", "4h", 0, 0.2426, 0.5], ["Rh", "8l", 0, 0.2546, 0.1653]], "relaxed_in": "r²SCAN", "before_relaxation": {"source": "a calculated one from the Alexandria database", "space_group": "Immm", "cell": {"a": 3.808, "b": 7.263, "c": 11.489}, "sites": [["Cr", "2a", 0, 0, 0], ["Cr", "4i", 0, 0, 0.3334], ["Cr", "4j", 0.5, 0, 0.1598], ["Ni", "2d", 0.5, 0, 0.5], ["Rh", "4h", 0, 0.2458, 0.5], ["Rh", "8l", 0, 0.2511, 0.167]]}}, "values": {"formation_energy_eV_per_atom": -0.13, "energy_above_hull_meV_per_atom": 15, "cohesive_energy_eV_per_atom": 4.69, "band_gap_eV": 0.0, "states_at_fermi_level_per_eV_per_atom": 0.78, "unenhanced_sommerfeld_coefficient_mJ_per_K2_per_mol_of_atoms": 1.84, "density_g_per_cm3": 9.74, "volume_Å3_per_atom": 13.3, "magnetic_order": "antiferromagnetic", "kind_of_order_is_decided_in_this_method": true, "net_moment_μB_per_formula_unit": 0.0, "dimensions_of_bonding": 3, "is_polar": false, "nearest_neighbours_Å": {"Cr–Rh": 2.6, "Ni–Rh": 2.6}, "neighbours": {"Cr1": "8 Rh (4 at 2.65 and 4 at 2.68 Å) and 4 Cr at 2.67 Å [cuboctahedron]", "Cr2": "8 Rh (2 at 2.60, 4 at 2.62 and 2 at 2.67 Å), 2 Ni at 2.70 Å and 2 Cr at 2.73 Å [cuboctahedron]", "Cr3": "8 Rh (2 at 2.65 and 6 at 2.66 Å) and 4 Cr (2 at 2.67 and 2 at 2.73 Å) [cuboctahedron]", "Ni": "8 Rh (4 at 2.60 and 4 at 2.61 Å) and 4 Cr at 2.70 Å [cuboctahedron]", "Rh1": "6 Cr (2 at 2.60, 2 at 2.65 and 2 at 2.68 Å), 2 Ni at 2.60 Å and 4 Rh at 2.69 Å [cuboctahedron]", "Rh2": "1 Ni at 2.61 Å, 7 Cr at 2.62 to 2.67 Å and 4 Rh (2 at 2.69 and 2 at 2.72 Å) [cuboctahedron]"}, "shortest_distances_of_other_pairs_Å": {"Ni–Ni": 3.82}, "lowest_mixture_of_other_formulas": [{"formula": "CrRh", "space_group": "Pmma", "share_of_atoms": 0.75, "formation_energy_eV_per_atom": -0.159, "structure_is_by_analogy": true}, {"formula": "CrRh3", "space_group": "Pm-3m", "share_of_atoms": 0.167, "formation_energy_eV_per_atom": -0.155, "structure_is_from": "the Materials Project"}, {"formula": "Ni", "share_of_atoms": 0.083}], "energy_above_that_mixture_meV_per_atom": 15}, "notes_on_the_results": {"notes": ["The hull is built from a list of measured and predicted phases of these elements, in the same method. Most of those were relaxed by a learned potential and then loosely by DFT, which in a few left the potential's cell as it was. Where a further search of such a phase's structure and magnetic order ended lower and lowers the hull, that result counts."]}, "run_times": {"relaxation_and_ground_state": ["The learned potential PET-OMat, first guess at the structure, which DFT may not use (12 atoms): 7 s on 4 vCPUs (Intel Xeon).", "r²SCAN single point, 2 runs (12 atoms, spin-polarised): 67 s (72 k-points) and 1.9 min (225 k-points, light settings) on 4 vCPUs (Intel Xeon).", "r²SCAN relaxation, 5 runs (spin-polarised): from 28 s (12 atoms, 240 k-points, 6 steps) to 86 s (24 atoms, 270 k-points, 4 steps) on 16 vCPUs, summing to 4.5 min.", "r²SCAN single point, 12 runs (12 atoms, light settings): from 23 s (225 k-points) to 1.9 min (225 k-points, spin-polarised) on 4 vCPUs (Intel Xeon), summing to 12 min.", "r²SCAN single point, 20 runs (spin-polarised): from 7 s (12 atoms, 320 k-points, light settings) to 1.7 min (24 atoms, 150 k-points, light settings) on 16 vCPUs, summing to 17 min.", "r²SCAN single point with band energies (24 atoms, 270 k-points, bands at 150 k-points, spin-polarised): 43 s on 16 vCPUs (AMD EPYC).", "Together these used 6.8 vCPU-hours."]}}